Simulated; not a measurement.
{"formula": "LaGaC", "space_group": "C2/m", "property": "Bader charges", "method": {"name": "r²SCAN, with Bader's analysis of the density", "program": "our DFT code", "known_error": "In our tests on over 100 crystals, our DFT code's and VASP's mean charges of an element differed by 0.01 e in the median, and by about 0.3 e at most, in perchlorates, where our DFT code's match a calculation with all the electrons."}, "notes": ["A Bader charge is not an oxidation state: in a salt it's usually smaller, and in an alloy it also counts how the atoms share the space.", "Our own script averages the atoms' charges, and gives any maximum of the density on a bond between two like atoms of a non-metal or metalloid to those atoms.", "Electrons between the atoms, as in an electride, count as an atom's unless the density has a maximum there."], "values": {"mean_charges_e": {"La": 1.64, "Ga": -0.66, "C": -0.99}, "mean_basin_volumes_Å3": {"La": 22.6, "Ga": 23.6, "C": 15.3}}, "structure": {"cell": {"a": 7.548, "b": 4.166, "c": 8.055, "beta": 104.08}, "sites": [["La", "4i", 0.0811, 0, 0.2998], ["Ga", "4i", 0.3336, 0, 0.9894], ["C", "4i", 0.4141, 0, 0.4602]], "relaxed_in": "r²SCAN", "starting_structure": "a calculated one from the Alexandria database"}, "ground_state": {"method": "r²SCAN", "program": "our DFT code", "energy_above_hull_meV_per_atom": 0, "magnetic_order": "none"}, "run_times": {"this_property": ["Our DFT code, r²SCAN single point with Bader charges (6 atoms, 720 k-points): 26 s on 4 vCPUs (AMD EPYC)."]}}